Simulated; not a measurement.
{"formula": "ZrCo2", "space_group": "Fd-3m", "property": "magnetic ground state among collinear orders", "method": {"name": "r²SCAN", "program": "dft", "known_error": "On metals of V to Ni other than oxides and halides in our tests, it told rightly whether a magnet has a net moment or is an antiferromagnet in 82 of 96, made strong magnets' net moments 14% too large on average, and gave moments to 13 of 22 that have no magnetic order."}, "notes": ["The moments are spins alone, and a site's is that within a sphere whose radius is about 0.4 of its atom's shortest bond.", "The polarisation is averaged over about 0.1 eV.", "Moments that are too large can reverse the polarisation's sign, as they do in iron.", "r²SCAN puts the magnetic metals Cr, Fe and Co too low in energy beside many of their compounds, so one that has been made can seem unstable, most of all where that element is among its competing phases.", "In our tests r²SCAN made most magnetic metals' net moments too large, a few by over half. A weak moment can be several times too large, and even a large one may not be real."], "caution": "Some of these results are doubtful; see the notes after them.", "values": {"magnetic_order": "ferromagnetic", "kind_of_order_is_decided_in_this_method": true, "net_moment_μB_per_formula_unit": 2.03, "magnetisation_T": 0.56, "site_moments_μB": {"Zr": -0.35, "Co": 1.39}, "spin_polarisation_at_fermi_level_percent": 33, "list_of_orders": [{"order": "parallel spins", "energy_meV_per_magnetic_atom": 0}, {"order": "spins opposed in 1/4 of the Co–Co pairs at 2.46 Å and half at 4.25 Å", "energy_meV_per_magnetic_atom": 54}, {"order": "spins opposed in 1/3 of the Co–Co pairs at 2.46 Å and 2/3 at 4.25 Å", "energy_meV_per_magnetic_atom": 86}, {"order": "spins opposed in 2/3 of the Co–Co pairs at 2.46 Å and 2/3 at 4.25 Å (1.1 μB on Co)", "energy_meV_per_magnetic_atom": 112}]}, "structure": {"origin_choice": 2, "cell": {"a": 6.946}, "sites": [["Zr", "8a", 0.125, 0.125, 0.125], ["Co", "16d", 0.5, 0.5, 0.5]], "relaxed_in": "r²SCAN", "starting_structure": "a measured one from the Crystallography Open Database"}, "measured": ["Measurements find no magnetic order, down to 4.2 K, by magnetic measurements (Muraoka et al., Journal of Physics F: Metal Physics, 1979)."], "ground_state": {"method": "r²SCAN", "program": "dft", "energy_above_hull_meV_per_atom": 34}, "notes_on_the_results": {"notes": ["By their coarse meshes of k-points, the list's energies can be several meV off.", "This is the lowest state found from seven collinear starts. The list's distances and energies, per Co, are from rougher runs with fewer k-points, on the structure relaxed from parallel spins. With the two compared states relaxed and with the full k-points, the best other state lies 47 meV per Co higher. The list leaves out further states, from +112 up."]}}